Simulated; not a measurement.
{"material": "amorphous As₄₀S₅₀Se₁₀", "nominal_atomic_percent": {"As": 40.0, "S": 50.0, "Se": 10.0}, "how_its_cells_were_made": "A learned potential (a NEP) cooled 6 melts of about 100 atoms (starting temperature 1200 K) at 0.7 K/ps, under 0.3 GPa, and another, PET-MAD, annealed them. VASP, in r²SCAN+rVV10 without spin, then relaxed each glass's atoms and volume at 0 K. The melts were cooled under a load, which was chosen to bring six trial glasses near their measured densities. So fast a quench leaves more disorder than a real glass has, and the composition may really crystallise or unmix.", "cell": "Number 3 of 6. One cell's values scatter about the glass's.", "atoms_in_the_cell": {"As": 40, "S": 50, "Se": 10}, "structure": {"method": "A learned potential's quench, last relaxed in r²SCAN+rVV10 by our DFT code.", "cubic_cell_side_angstrom": 13.918, "positions_angstrom": {"As": [[4.33, 4.88, 0.69], [10.02, 9.78, 6.71], [5.8, 5.56, 5.93], [1.51, 3.84, 7.32], [13.13, 0.06, 10.97], [2.44, 0.13, 11.46], [8.87, 0.0, 3.73], [8.1, 1.95, 1.18], [4.82, 3.51, 7.02], [0.67, 5.26, 11.33], [8.26, 13.25, 13.23], [11.99, 7.16, 5.44], [7.44, 0.89, 6.99], [7.82, 3.59, 3.03], [12.78, 1.31, 3.53], [0.04, 8.93, 11.48], [0.05, 1.09, 0.08], [12.68, 1.54, 7.86], [1.44, 3.79, 1.49], [1.79, 12.72, 8.75], [7.86, 12.4, 9.26], [10.44, 6.16, 12.49], [9.33, 9.91, 13.83], [8.29, 8.56, 11.13], [1.1, 13.69, 1.97], [3.75, 10.49, 3.44], [3.71, 3.52, 11.61], [12.77, 9.82, 0.56], [9.8, 0.94, 12.1], [1.42, 11.78, 5.71], [6.95, 10.2, 3.86], [8.94, 5.87, 5.07], [12.17, 12.07, 6.85], [1.32, 8.1, 2.76], [7.44, 3.47, 12.07], [5.44, 8.01, 1.79], [4.52, 12.6, 13.3], [2.6, 6.52, 5.49], [3.05, 9.18, 13.33], [11.68, 4.64, 9.42]], "S": [[5.71, 4.13, 10.73], [8.05, 1.64, 10.83], [13.76, 9.81, 2.62], [5.1, 5.93, 2.56], [13.79, 7.07, 10.2], [1.16, 1.56, 3.4], [11.14, 11.03, 5.12], [2.76, 11.3, 0.16], [4.18, 12.63, 11.07], [13.58, 2.98, 6.27], [7.75, 5.83, 7.04], [13.68, 12.16, 9.69], [7.83, 13.08, 5.57], [13.12, 13.13, 13.08], [6.3, 2.46, 13.8], [9.99, 7.84, 4.53], [8.87, 6.36, 10.85], [0.89, 6.01, 6.88], [1.35, 13.81, 6.8], [3.56, 3.15, 1.97], [13.79, 3.83, 9.7], [5.11, 9.3, 4.85], [10.82, 8.94, 1.32], [5.25, 9.26, 12.71], [2.81, 5.33, 10.56], [5.84, 7.46, 13.52], [2.29, 9.26, 11.21], [3.06, 3.62, 5.61], [7.01, 0.44, 2.49], [2.22, 5.69, 0.43], [9.85, 12.04, 0.43], [2.08, 10.76, 7.69], [11.33, 0.29, 6.52], [8.19, 8.94, 8.87], [10.84, 2.72, 8.55], [7.53, 8.4, 2.56], [13.12, 13.02, 3.02], [5.61, 11.37, 2.44], [13.82, 8.01, 13.56], [10.68, 11.23, 8.34], [6.1, 13.55, 8.39], [1.56, 8.6, 5.01], [3.36, 12.35, 4.7], [3.33, 0.64, 13.5], [13.61, 6.44, 2.68], [6.83, 10.45, 8.62], [11.35, 4.25, 11.69], [0.64, 4.8, 3.43], [2.94, 1.93, 10.16], [9.09, 5.26, 2.15]], "Se": [[10.81, 13.48, 10.45], [4.26, 6.88, 7.24], [11.69, 8.25, 7.56], [9.5, 2.32, 4.29], [12.15, 2.05, 1.32], [7.33, 11.76, 11.57], [11.0, 4.96, 5.85], [5.67, 1.74, 5.64], [9.85, 4.41, 0.21], [10.41, 9.56, 11.67]]}}, "density": {"method": "The volume that VASP's r²SCAN+rVV10 gave after the learned potential's quench.", "known_error": "It was about 4% under the measured density in 32 chalcogenide glasses and films.", "g_per_cm3": 3.32}, "thermal_conductivity": {"method": "Calculated by the harmonic theory of Allen and Feldman, in r²SCAN+rVV10 without spin, by our plane-wave PAW DFT code. That relaxed the cell's atoms again at its volume, to 0.003 eV/Å, and found its force constants by perturbation theory, at 300 eV and Γ. They were interpolated to 4×4×4 wavevectors, with the long-ranged forces of the Born charges. A mode's diffusivity sums its couplings to the others by the heat flux, and we gave that sum's delta function a Gaussian's standard deviation of 0.53 meV, which is four spacings of the lower half of the modes. The modes have Bose–Einstein statistics, and the structure is frozen at every temperature. Anharmonicity, the long free paths of sound waves, any electrons' heat and a film's interfaces are left out.", "known_error": "It usually reads low, and it failed its check on changes. For about 35 chalcogenide glasses and films at room temperature, it gave a median of about 0.75 of the measured value, and 0.6 to 1.15 for eight in ten. Most bulk selenides read about 0.7, as did Ge₂Sb₂Te₅, the best-measured film, while one laboratory's films and two Te-rich glasses mostly read high. It followed the changes among bulk Ge–Ga–Se glasses, but among like tellurides it did worse than assuming none. Other temperatures are unchecked, and many such glasses soften or crystallise below 600 K.", "cautions": ["Some of these results are doubtful; see the notes after them."], "at_300_k_w_per_m_k": 0.189, "along_x_y_and_z_at_300_k_w_per_m_k": [0.18, 0.211, 0.177], "by_temperature_w_per_m_k": {"100 K": 0.158, "150 K": 0.174, "200 K": 0.182, "250 K": 0.187, "300 K": 0.189, "400 K": 0.192, "500 K": 0.194, "600 K": 0.195}, "notes_on_the_results": {"cautions": ["In this cell, some interpolated modes away from Γ are imaginary, and are left out."]}}, "dielectric_response": {"method": "Perturbation theory in r²SCAN+rVV10 by our DFT code, on one shifted k-point, with the ions' part from the harmonic modes at Γ. One soft mode can dominate that part in a cell.", "known_error": "These weren't checked against measurements, and defect levels in a quenched cell's gap can inflate them. In 99 chalcogenide cells the electronic constant was a median 6% above that of a method in VASP, and the static one 9%.", "electronic_dielectric_constant": 6.58, "static_dielectric_constant": 9.15, "mean_born_charges_e": {"As": 1.87, "S": -1.29, "Se": -1.02}}, "run_times": ["r²SCAN+rVV10 relaxation, perturbation theory with a field and Allen–Feldman sums in our DFT code (100 atoms): 648 s on 16 vCPUs (AMD EPYC)."]}